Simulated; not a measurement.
{"material": "amorphous SiO₂/largely crystalline HfO₂ with an oxide layer of 75% Al and 25% P", "family": "dipole layers between amorphous silica and largely crystalline hafnia", "design": {"dopant": "Al", "codopant": "P", "share": 25}, "added_cations_1e14_per_cm2": {"Al": 5.44, "P": 1.81}, "method": "Learned potentials made this structure. NEP89 quenched the two films, and PET-MAD relaxed them, and then, with every mass set to 25 u, melted the middle of the stack at 5000 K, held it at 3200 K for 4.5 ps, cooled it to 1400 K in 9 ps and then to 100 K, and relaxed it. r²SCAN at 500 eV (PAW, Γ point, dipole correction) then relaxed it for up to 12 steps, towards 0.12 eV/Å. Atoms tagged 0 stayed where the potentials put them, and those tagged 2 moved as one body. The undoped stacks' and crystalline oxides' values were calculated beforehand in the DFT code, with the same PAW files. A threshold shift is the vacuum step of a blank, which is the same stack with a layer of HfO₂, less this stack's. In trials with P alone, no chain of bonds joined the silica to the hafnia in 3 of 16 cells. The shift of such a cell is that of two separate faces with the oxide between them, and not of a bonded gate stack.", "check_against_measurements": "This method missed its check: for six elements, differences between mean shifts were 0.32 V off, where 0.25 was allowed and predicting no change gives 0.44. That supports a large change's direction, and not its size. The other quantities are unchecked. Measured with Al alone, in other stacks: +40 mV for each 10¹⁴/cm² (Suarez-Segovia et al., IEEE Electron Device Letters), and +0.12 V for 0.56 nm of its oxide (Zheng et al., IEEE Transactions on Electron Devices, 2022). No measured shift was compared for P.", "limits": "There is no silicon channel, gate metal or fixed charge, and the layer was put at the interface by hand. The potentials have no explicit long-range electrostatics. PET-MAD's energies favour large dipoles more than r²SCAN's do, so it probably exaggerates differences between layers. The slab's free faces can set its gap. The melt's height is fixed by an assumed volume for each oxide, which the added thickness mostly repeats.", "note": "This is one small glass. Its step scatters from glass to glass by 0.6 to 1.2 V, depending on the layer, so only the mean of many is a prediction. A state's shares are as the DFT code divides it among the atoms, and another division would give other shares.", "zero_of_the_shifts": "The blank only adds HfO₂ to HfO₂, which should shift nothing, yet its vacuum step lies 0.26 ± 0.05 V from that of the stack with no layer, for an unknown cause. So the zero of these shifts is unsure by about that much, and those from the blank were mostly more negative than the measured ones.", "threshold_shift_of_all_cells_V": {"mean": 0.041, "standard_error": 0.094, "cells": 127, "mean_from_the_stack_with_no_layer": 0.302}, "r2SCAN": {"vacuum_step_hafnia_less_silica_eV": -1.165, "slab_gap_eV": 4.524, "highest_filled_state_shares": {"O": 0.94, "Si": 0.0, "Hf": 0.05, "Al": 0.0, "P": 0.0}, "lowest_empty_state_shares": {"O": 0.4, "Si": 0.0, "Hf": 0.6, "Al": 0.0, "P": 0.0}, "threshold_shift_V": -0.443, "largest_force_left_eV_per_angstrom": 0.111, "dopants": {"Al": {"effective_coordination_number": 4.3, "oxygen_bond_angstrom": 1.807, "share_of_its_oxygens_on_Si": 0.35, "share_of_its_oxygens_on_Hf": 0.65}, "P": {"effective_coordination_number": 3.97, "oxygen_bond_angstrom": 1.528, "share_of_its_oxygens_on_Si": 0.38, "share_of_its_oxygens_on_Hf": 0.25}}, "Si_O_Si_bridges": 42, "oxygens_on_one_Si": 13, "O_O_bonds": 0}, "structure_from_the_learned_potentials": {"cell_angstrom": [10.5, 10.5, 28.0], "elements": "O O O Si O Si O Si O O O Si Si O Si O Si O O Si O O O Si Si O O O Si Si O Si O Si O Si O Si O Si O O Si O Si O O O O Si O O O O O O O O O O Si O Si O Si O O O O O Si O Hf Hf O Hf O O O O O O Hf O Hf Hf O Hf O Hf O O O O O Hf Hf Hf O O Hf O Hf O O O O Hf Hf O O O Hf O O O Hf O O Hf O O O Hf O O O O O O Hf O Hf O O O Hf O O Hf O O Hf O Al O O O O Al Al Al O Al P P O O O O O O Al O O O", "tags": "1110100110100011111010010000001110010101011001001011010100111100100011102221121221221211112211121112121211212121221211222122212121112122121212211111111111111111111111", "positions_angstrom": [[2.688, 5.843, 9.857], [4.76, 1.869, 12.098], [4.568, 0.814, 9.695], [3.048, 6.274, 8.288], [5.881, 5.845, 9.754], [3.704, 4.766, 5.823], [3.866, 1.414, 7.334], [4.405, 6.168, 15.284], [10.176, 8.209, 12.306], [5.513, 8.206, 5.208], [1.867, 2.553, 17.611], [8.765, 9.824, 6.141], [5.03, 0.634, 8.15], [2.208, 0.648, 5.385], [1.652, 5.485, 14.077], [6.665, 0.399, 10.997], [5.655, 7.221, 8.858], [8.348, 9.006, 10.73], [8.381, 2.437, 13.189], [8.962, 6.721, 6.332], [3.145, 2.796, 13.549], [8.94, 5.704, 7.612], [10.147, 10.12, 5.297], [2.521, 4.777, 11.071], [7.987, 1.631, 8.128], [7.657, 6.452, 5.362], [0.04, 3.918, 8.769], [5.44, 9.821, 7.259], [5.764, 9.775, 5.652], [8.961, 4.293, 8.409], [3.018, 6.268, 14.48], [6.784, 9.252, 10.899], [1.139, 1.478, 9.065], [3.611, 1.467, 5.733], [2.461, 5.691, 5.22], [6.758, 5.167, 13.651], [8.666, 0.412, 7.331], [9.758, 1.868, 12.551], [1.766, 6.825, 7.467], [0.216, 0.19, 8.753], [6.324, 6.992, 7.406], [8.149, 4.508, 9.77], [5.6, 1.58, 10.727], [6.371, 1.542, 8.201], [6.106, 6.777, 5.8], [9.761, 0.297, 12.159], [8.414, 3.063, 7.479], [5.112, 5.533, 5.397], [0.198, 9.598, 9.946], [1.471, 6.856, 5.858], [6.163, 8.576, 9.556], [9.176, 1.277, 9.288], [4.819, 0.511, 5.057], [3.998, 4.294, 11.672], [8.879, 8.308, 6.737], [6.142, 3.098, 10.395], [3.632, 4.993, 7.444], [3.628, 3.132, 5.411], [1.727, 5.196, 12.439], [10.281, 2.698, 11.261], [9.784, 9.41, 11.32], [6.118, 8.496, 12.116], [1.202, 9.896, 5.803], [1.726, 8.403, 5.324], [6.724, 4.648, 10.514], [1.096, 9.805, 7.408], [4.09, 7.516, 8.487], [7.354, 10.024, 5.324], [7.017, 5.138, 12.037], [2.002, 3.431, 10.396], [0.604, 2.82, 9.857], [10.402, 6.494, 5.59], [4.208, 9.463, 22.509], [9.465, 9.458, 22.522], [5.354, 0.71, 22.943], [3.245, 9.515, 18.903], [4.714, 2.964, 18.18], [0.428, 2.458, 21.125], [9.66, 6.404, 16.99], [5.68, 5.962, 21.124], [5.351, 4.213, 22.939], [4.987, 5.711, 18.339], [4.204, 5.96, 22.509], [8.21, 2.458, 20.938], [8.585, 9.552, 18.806], [1.546, 0.71, 21.407], [7.202, 4.218, 19.217], [8.567, 2.522, 18.744], [4.099, 9.051, 14.151], [8.414, 6.034, 18.763], [0.431, 9.46, 21.126], [8.206, 5.962, 20.938], [2.193, 9.298, 17.136], [2.259, 4.214, 19.323], [4.028, 0.892, 19.033], [1.54, 7.709, 21.403], [5.59, 1.068, 17.77], [8.603, 2.545, 15.202], [9.744, 4.252, 18.653], [2.914, 0.715, 22.882], [3.672, 10.034, 15.742], [0.108, 7.705, 22.937], [3.102, 6.036, 18.88], [5.35, 7.711, 22.94], [1.752, 5.951, 17.328], [7.066, 0.684, 19.191], [8.169, 0.711, 22.9], [5.938, 4.273, 17.29], [4.205, 2.46, 22.511], [4.222, 7.792, 19.236], [2.953, 5.957, 20.92], [9.633, 4.219, 15.746], [1.542, 4.208, 21.404], [2.959, 9.471, 20.922], [7.25, 2.519, 17.094], [5.686, 9.463, 21.13], [0.79, 0.72, 17.483], [7.641, 9.401, 16.976], [2.911, 4.212, 22.878], [9.462, 2.456, 22.521], [0.426, 5.957, 21.121], [6.991, 7.691, 19.071], [8.165, 7.711, 22.895], [6.796, 4.211, 21.42], [0.107, 4.207, 22.939], [1.65, 0.463, 19.265], [2.958, 2.458, 20.921], [1.594, 4.127, 15.084], [2.911, 7.712, 22.872], [10.158, 9.514, 17.388], [0.542, 7.734, 17.633], [9.596, 7.732, 19.118], [9.46, 5.956, 22.52], [9.601, 0.807, 19.024], [8.164, 4.21, 22.894], [8.214, 9.468, 20.939], [0.68, 4.163, 17.152], [0.112, 0.707, 22.942], [1.749, 7.717, 19.271], [6.8, 0.712, 21.424], [0.403, 6.441, 14.377], [5.685, 2.46, 21.131], [6.795, 7.711, 21.421], [8.195, 6.295, 14.066], [9.611, 7.432, 13.741], [8.348, 0.499, 15.22], [9.907, 2.144, 16.921], [9.186, 8.632, 15.02], [4.684, 7.352, 16.341], [5.603, 8.319, 13.717], [3.118, 2.554, 18.998], [1.787, 2.368, 14.584], [5.492, 3.835, 13.512], [8.549, 5.611, 15.729], [4.354, 3.217, 12.754], [8.02, 9.534, 15.472], [6.772, 9.099, 14.73], [4.626, 4.709, 15.876], [0.188, 2.09, 13.901], [7.284, 4.288, 14.988], [5.613, 6.423, 14.074], [7.302, 5.838, 17.042], [5.478, 7.592, 17.993], [2.046, 0.89, 15.557], [4.916, 1.03, 15.911], [4.902, 9.542, 17.561]]}, "structure_after_r2SCAN": {"cell_angstrom": [10.5, 10.5, 28.0], "elements": "O O O Si O Si O Si O O O Si Si O Si O Si O O Si O O O Si Si O O O Si Si O Si O Si O Si O Si O Si O O Si O Si O O O O Si O O O O O O O O O O Si O Si O Si O O O O O Si O Hf Hf O Hf O O O O O O Hf O Hf Hf O Hf O Hf O O O O O Hf Hf Hf O O Hf O Hf O O O O Hf Hf O O O Hf O O O Hf O O Hf O O O Hf O O O O O O Hf O Hf O O O Hf O O Hf O O Hf O Al O O O O Al Al Al O Al P P O O O O O O Al O O O", "tags": "1110100110100011111010010000001110010101011001001011010100111100100011102221121221221211112211121112121211212121221211222122212121112122121212211111111111111111111111", "positions_angstrom": [[2.672, 5.853, 9.833], [4.808, 1.902, 12.076], [4.566, 0.81, 9.692], [3.048, 6.274, 8.288], [5.867, 5.862, 9.722], [3.704, 4.766, 5.823], [3.866, 1.414, 7.334], [4.4, 6.262, 15.135], [10.235, 8.215, 12.175], [5.513, 8.206, 5.208], [1.918, 2.644, 17.409], [8.765, 9.824, 6.141], [5.03, 0.634, 8.15], [2.208, 0.648, 5.385], [1.66, 5.548, 13.952], [6.693, 0.426, 10.943], [5.655, 7.242, 8.843], [8.384, 9.046, 10.636], [8.38, 2.474, 13.064], [8.962, 6.721, 6.332], [3.157, 2.851, 13.46], [8.94, 5.704, 7.612], [10.147, 10.12, 5.297], [2.536, 4.763, 11.013], [7.987, 1.631, 8.128], [7.657, 6.452, 5.362], [0.04, 3.918, 8.769], [5.44, 9.821, 7.259], [5.764, 9.775, 5.652], [8.961, 4.293, 8.409], [3.035, 6.34, 14.292], [6.823, 9.283, 10.808], [1.15, 1.496, 8.973], [3.611, 1.467, 5.733], [2.461, 5.691, 5.22], [6.768, 5.252, 13.56], [8.666, 0.412, 7.331], [9.763, 1.882, 12.469], [1.766, 6.825, 7.467], [0.212, 0.213, 8.707], [6.324, 6.992, 7.406], [8.145, 4.504, 9.757], [5.614, 1.597, 10.692], [6.371, 1.542, 8.201], [6.106, 6.777, 5.8], [9.776, 0.304, 12.118], [8.414, 3.063, 7.479], [5.112, 5.533, 5.397], [0.242, 9.633, 9.899], [1.471, 6.856, 5.858], [6.193, 8.618, 9.468], [9.182, 1.283, 9.276], [4.819, 0.511, 5.057], [4.025, 4.328, 11.608], [8.879, 8.308, 6.737], [6.115, 3.121, 10.328], [3.632, 4.993, 7.444], [3.628, 3.132, 5.411], [1.7, 5.188, 12.341], [10.334, 2.693, 11.198], [9.816, 9.44, 11.242], [6.156, 8.475, 11.985], [1.202, 9.896, 5.803], [1.726, 8.403, 5.324], [6.707, 4.661, 10.46], [1.096, 9.805, 7.408], [4.09, 7.516, 8.487], [7.354, 10.024, 5.324], [7.016, 5.158, 11.964], [2.065, 3.404, 10.329], [0.651, 2.818, 9.804], [10.402, 6.494, 5.59], [4.293, 9.571, 22.278], [9.55, 9.566, 22.29], [5.44, 0.818, 22.712], [3.306, 9.61, 18.676], [4.792, 3.083, 17.979], [0.514, 2.566, 20.893], [9.735, 6.479, 16.809], [5.765, 6.07, 20.893], [5.436, 4.32, 22.707], [5.089, 5.834, 18.148], [4.289, 6.067, 22.277], [8.296, 2.566, 20.707], [8.659, 9.638, 18.597], [1.631, 0.818, 21.175], [7.264, 4.318, 18.992], [8.631, 2.6, 18.544], [4.117, 9.126, 13.946], [8.499, 6.134, 18.564], [0.517, 9.567, 20.895], [8.291, 6.069, 20.706], [2.259, 9.351, 16.91], [2.322, 4.331, 19.077], [4.051, 1.008, 18.754], [1.626, 7.816, 21.171], [5.643, 1.173, 17.539], [8.636, 2.618, 15.071], [9.803, 4.343, 18.479], [3.0, 0.822, 22.65], [3.722, 10.111, 15.536], [0.193, 7.812, 22.705], [3.196, 6.157, 18.651], [5.436, 7.818, 22.708], [1.824, 6.059, 17.11], [7.127, 0.785, 18.961], [8.254, 0.818, 22.668], [6.02, 4.384, 17.089], [4.29, 2.567, 22.28], [4.303, 7.904, 19.036], [3.039, 6.064, 20.688], [9.657, 4.297, 15.603], [1.627, 4.316, 21.172], [3.045, 9.578, 20.69], [7.298, 2.596, 16.894], [5.771, 9.571, 20.898], [0.842, 0.806, 17.276], [7.68, 9.402, 16.787], [2.996, 4.319, 22.646], [9.548, 2.563, 22.29], [0.511, 6.065, 20.89], [7.067, 7.806, 18.886], [8.251, 7.818, 22.663], [6.881, 4.318, 21.189], [0.193, 4.315, 22.707], [1.7, 0.525, 19.043], [3.043, 2.565, 20.689], [1.611, 4.198, 14.948], [2.997, 7.82, 22.64], [10.21, 9.606, 17.17], [0.616, 7.833, 17.415], [9.683, 7.828, 18.914], [9.545, 6.064, 22.289], [9.661, 0.896, 18.829], [8.25, 4.317, 22.663], [8.3, 9.575, 20.707], [0.745, 4.277, 16.995], [0.197, 0.815, 22.71], [1.832, 7.825, 19.043], [6.885, 0.819, 21.192], [0.424, 6.509, 14.269], [5.77, 2.568, 20.899], [6.88, 7.819, 21.19], [8.216, 6.359, 13.915], [9.636, 7.473, 13.597], [8.405, 0.562, 15.098], [9.959, 2.225, 16.74], [9.219, 8.698, 14.833], [4.681, 7.468, 16.17], [5.627, 8.384, 13.578], [3.192, 2.676, 18.76], [1.791, 2.44, 14.468], [5.503, 3.895, 13.462], [8.606, 5.695, 15.573], [4.384, 3.26, 12.698], [8.06, 9.597, 15.294], [6.811, 9.207, 14.528], [4.616, 4.819, 15.752], [0.183, 2.152, 13.816], [7.296, 4.385, 14.893], [5.629, 6.505, 13.952], [7.361, 5.984, 16.86], [5.56, 7.708, 17.798], [2.078, 0.95, 15.39], [4.961, 1.111, 15.686], [4.98, 9.643, 17.364]]}, "run_times": ["melt and quench of 2 cells with the learned potential PET-MAD, 64 runs (166 atoms): 2,057 to 5,194 s each on 4 vCPUs (AMD EPYC, Intel Xeon).", "r²SCAN relaxation, 127 runs (166 atoms): 99 to 726 s each on 16 vCPUs (AMD EPYC, Intel Xeon).", "HSE06 single point, 4 runs (166 atoms): 439 to 823 s each on 16 vCPUs (AMD EPYC, Intel Xeon)."]}